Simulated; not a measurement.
{"formula": "La2MoO6", "space_group": "P2_1/c", "property": "barrier to an ion's migration", "of": {"ion": "La", "charge": 3, "mechanism": "interstitial", "path": "the easiest"}, "method": {"name": "r²SCAN in a supercell, on paths from nudged elastic bands in the learned potential PET-MAD", "program": "The DFT code, with UPET 0.3.1 and ASE 3.30 for the paths", "known_error": "For insulators' own interstitials we have compared only four barriers with measurements, and plain r²SCAN was 0.2 to 0.4 eV too low for F in three fluorites, and 0.06 for Ag in AgBr; the highest of those barriers is about 1.0 eV."}, "notes": ["The barrier is the least energy, above the lowest form of one isolated interstitial, at which the hops that were found join into an endless path. The energy to make the interstitial, its binding to other defects, and zero-point motion are left out.", "The potential's own figures, the hops' lengths and the size corrections come from structures that the learned potential PET-MAD relaxed and DFT didn't. The potential was trained on r²SCAN, and has no notion of charge.", "Each energy has its own size correction, for the strain between the defect and its periodic copies, which the potential finds in a cell of 288 atoms. By a sum over point charges, the charge's interaction with its copies makes the barrier too high by about 1.3 eV divided by the static permittivity, which wasn't calculated.", "The search follows a limited number of forms and hops, and can miss a lower path.", "Fixed settings of the search for hops, unless a run says otherwise: BFGS relaxes the defect's forms to 0.015 eV/Å or for 150 steps, whichever comes first. Each hop is first relaxed halfway along, in up to 5 of the roomiest ways past the atoms in between. Only hops that may bear on a barrier, and a few more, get a band, by one of those ways. Another way gets one only if its middle lies below that band's top, so a lower way can be missed. A band starts with 5 to 9 images between its ends, and has springs of 1 eV/Å² and the improved tangent. FIRE moves it to 0.3 eV/Å or for 25 steps, and then, with its top image climbing and looser limits for the others, to 0.04 eV/Å or for 80 steps. A band that passes a resting place is split there. A top image that hasn't settled is then moved on its own, by BFGS. A hop is given up if its ends relax to other places, if over 0.12 eV/Å is left on its top image, or if an atom jumps over 2.2 Å between images. In a larger cell BFGS relaxes each form and saddle to 0.01 eV/Å or for 110 steps, with a saddle kept from moving along its unstable mode, or along its band if none is found. It counts as lost there if its fastest atom's distance to one of its 4 nearest neighbours changes by over 0.3 Å. Any band still running 120 minutes into the search is stopped, and so is any relaxation at 180 minutes.", "Fixed settings of the denser bands in PET-MAD: up to 12 hops that still have no saddle, and may decide the easiest path or the barrier that was asked for, get such bands from two starts, and keep the lower. Those have 7 to 35 images between their ends, whatever number the run has set, and springs of 5 eV/Å². FIRE moves them whole for up to 250 steps, and only then do their top images climb, by BFGS. They are given up 220 minutes into the search, and in this potential the search's other two limits on time are 180 minutes longer than usual.", "Fixed settings of DFT's correction of a hop: it takes up to 10 quasi-Newton steps, which start from the potential's force constants and move no atom over 0.2 Å. They end once the next is predicted to change the energy by under 0.02 eV, or 0.06 after the last that is allowed, and that change is added. A saddle whose first forces reach 0.15 eV/Å (rms) is also tested by a step off it, if any step is left.", "The remaining notes are on the crystal's structure and ground state.", "The gap in r²SCAN is typically 20 to 30% too narrow, by our tests."], "caution": "Some of these results are doubtful; see the notes after them.", "values": {"barrier_eV": 1.41, "path_crosses_the_crystal": "in the bc plane", "hops_calculated_in_DFT": [{"between": "two like interstitial sites", "atoms_move_in_step": false, "atoms_move_by_Å": [3.24, 3.08], "saddle_above_the_lowest_form_eV": 1.41}], "neighbours_of_the_ion_that_moves_farthest": {"at_the_limiting_saddle": "4 O at 2.21 to 2.44 Å", "nearest_other_atom_there": "O at 2.60 Å", "nearest_O_there_had_they_not_moved": "1.86 to 2.93 Å"}, "size_correction_in_the_barrier_eV": -0.04, "by_the_learned_potential_alone": {"barrier_eV": 1.28, "energies_along_the_limiting_hop_without_size_correction_eV": [0.0, 0.0, 0.02, 0.08, 0.21, 0.4, 0.61, 0.76, 0.84, 0.82, 0.76, 0.71, 0.7, 0.73, 0.79, 0.84, 0.88, 0.91, 0.94, 0.93, 0.95, 1.0, 1.11, 1.24, 1.32, 1.3, 1.21, 1.11, 0.97, 0.81, 0.63, 0.45, 0.29, 0.15, 0.06, 0.01, 0.0], "limiting_hop_bows_by_Å": 0.4}}, "structure": {"cell": {"a": 5.565, "b": 6.258, "c": 9.153, "beta": 122.11}, "sites": [["La", "4e", 0.2842, 0.0862, 0.7507], ["Mo", "2a", 0, 0, 0], ["O", "4e", 0.094, 0.059, 0.2286], ["O", "4e", 0.2082, 0.7357, 0.0747], ["O", "4e", 0.3372, 0.1481, 0.0482]], "relaxed_in": "r²SCAN", "starting_structure": "a calculated one from the Materials Project"}, "ground_state": {"method": "r²SCAN", "program": "dft", "energy_above_hull_meV_per_atom": 92, "magnetic_order": "none"}, "notes_on_the_results": {"notes": ["The supercell has 72 atoms and repeats every 11.1 Å, with the crystal's lattice held. The interstitial is made by adding La³⁺, against a uniform background charge, so no polaron goes with it. A real interstitial may take a lower charge than that.", "As the potential relaxes it, without DFT, the interstitial is at (0.54, 0.47, 0.03), with 6 O at 2.31 to 2.50 Å, 2 more O at 2.99 to 3.19 Å and 7 La at 3.44 to 3.97 Å.", "As the potential relaxes it, the interstitial has equivalent places 0.6 Å apart, which the search counts as one. No saddle was sought for the step between them, so if the path needs that step, the barrier may be higher.", "In the potential, and before any correction for the cell's size, the limiting hop has a resting place on the way, 0.62 eV below the saddle.", "On the potential's interstitial and saddle, r²SCAN found forces of 0.41 eV/Å (rms). Relaxing them in r²SCAN moved atoms by up to 0.10 Å. That took 2 steps for the interstitial and 3 steps for the saddle.", "Of 10 candidate hops, the potential has a finished band for each. With no correction for the cell's size, it has the limiting hop's top at 1.32 eV. The lowest hops that this calculation left to the potential are one in which 2 atoms move, but not in step, by 3.51 and 3.24 Å, with its top at 1.67 eV; one in which 2 atoms move, but not in step, by 3.51 and 3.08 Å, at 1.80 eV; one in which 2 atoms move, but not in step, by 3.90 and 3.08 Å, at 1.94 eV.", "Joining hops into one network in all three directions takes 1.62 eV, by a calculation that rests partly on structures which only the potential relaxed.", "In the supercell the potential has 1.32 eV for the saddle that limits its own easiest path, and on the same structures, with no atom moved, a second potential, PET-OMat, has 1.25 eV.", "The remaining notes are on the crystal's structure and ground state.", "The crystal lies 92 meV per atom above another structure of this formula, one from the Materials Project in space group I4_1/acd."]}, "run_times": {"this_property": ["The learned potential PET-MAD, relaxations and nudged elastic bands for an interstitial's hops, then single points of the smaller cell in PET-OMat (73 atoms, at least 10 paths, minima and saddles relaxed again with 289 atoms): 3.8 h on 16 vCPUs (AMD EPYC).", "The learned potential PET-MAD, finite-difference Hessian to precondition DFT's steps, 2 runs (73 atoms): 74 s each on 4 vCPUs (AMD EPYC).", "r²SCAN single point, 8 runs (73 atoms, 1 k-point, charged cell): 31 to 49 s each on 4 vCPUs (Intel Xeon), summing to 5.4 min.", "Together these used 61 vCPU-hours."]}}